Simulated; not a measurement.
{"formula": "C11H12Cl2", "space_group": "P-1", "property": "spin–orbit splittings at the band edges", "method": {"name": "r²SCAN with spin–orbit coupling", "program": "dft", "known_error": "In our tests on 11 semiconductors with no atom heavier than tellurium, r²SCAN's split-off energies were typically 5% under the measured ones (in Carrier and Wei, arXiv:cond-mat/0403409), while its gaps are usually too narrow, and its spin splittings have had only one test against measurement (Sakano et al., arXiv:1205.3005)."}, "notes": ["The bands, and so the gap, were made self-consistent with spin–orbit coupling, with no atom moved.", "The crystal has an inversion, which with time reversal keeps every level twofold, so no band's spins are split.", "Coordinates of k are in the reciprocal axes of the conventional cell.", "The remaining notes are on the crystal's structure and ground state.", "In a crystal of molecules, the gap in r²SCAN+rVV10 was typically 35 to 45% narrower than by G₀W₀ in our tests."], "values": {"r²SCAN_gap_without_the_coupling_eV": 4.34, "r²SCAN_gap_with_the_coupling_eV": 4.34, "valence_top_at": "zone-boundary point k = (0.5, 0, 0)", "conduction_bottom_at": "near k = (0.13, 0.53, 0.01)", "valence_spin_splitting_meV": 0, "valence_spin_splitting_coefficient_α_eV_Å": 0, "conduction_spin_splitting_meV": 0, "conduction_spin_splitting_coefficient_α_eV_Å": 0}, "structure": {"cell": {"a": 6.702, "b": 8.674, "c": 9.675, "alpha": 81.61, "beta": 70.27, "gamma": 67.43}, "sites": [["C", "2i", 0.0226, 0.3834, 0.2975], ["C", "2i", 0.0523, 0.2348, 0.2416], ["C", "2i", 0.152, 0.8406, 0.2084], ["C", "2i", 0.1968, 0.3993, 0.3347], ["C", "2i", 0.2576, 0.0999, 0.2214], ["C", "2i", 0.2966, 0.9455, 0.1504], ["C", "2i", 0.3961, 0.7681, 0.2086], ["C", "2i", 0.401, 0.2652, 0.3162], ["C", "2i", 0.4315, 0.1165, 0.2594], ["C", "2i", 0.4328, 0.3643, 0.9008], ["C", "2i", 0.4386, 0.7435, 0.3554], ["H", "2i", 0.0835, 0.7774, 0.7877], ["H", "2i", 0.1367, 0.5123, 0.6883], ["H", "2i", 0.1714, 0.5157, 0.3788], ["H", "2i", 0.2619, 0.3681, 0.916], ["H", "2i", 0.3144, 0.8393, 0.4336], ["H", "2i", 0.3464, 0.9543, 0.031], ["H", "2i", 0.3931, 0.2552, 0.6593], ["H", "2i", 0.408, 0.987, 0.7561], ["H", "2i", 0.4336, 0.6221, 0.4034], ["H", "2i", 0.4399, 0.4872, 0.8605], ["H", "2i", 0.4603, 0.3412, 1.0078], ["H", "2i", 0.4626, 0.7248, 0.6537], ["Cl", "2i", 0.0676, 0.1121, 0.6233], ["Cl", "2i", 0.0688, 0.7704, 0.0812]], "relaxed_in": "r²SCAN+rVV10", "starting_structure": "a measured one from the Crystallography Open Database"}, "ground_state": {"method": "r²SCAN+rVV10", "program": "dft", "energy_above_hull_meV_per_atom": 160, "magnetic_order": "none"}, "notes_on_the_results": {"notes": ["Without the coupling, neither edge is a threefold level that lies clear of the other bands, so no split-off energy is given."]}, "run_times": {"this_property": ["r²SCAN single point, 2 runs (50 atoms): 6 s (24 k-points) and 24 s (90 k-points) on 16 vCPUs.", "r²SCAN single point with band energies, 3 runs (50 atoms, 24 k-points): from 9 s (bands at 30 k-points) to 15 s (bands at 94 k-points) on 16 vCPUs (AMD EPYC), summing to 36 s.", "r²SCAN+SOC single point with band energies (50 atoms, 24 k-points, with a search for the band edges over many further k-points): 20 s on 16 vCPUs (AMD EPYC).", "Together these used 23 vCPU-minutes."]}}